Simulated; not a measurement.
{"formula": "Mn3N4", "space_group": "Pnma", "property": "magnetic ground state among collinear orders", "method": {"name": "r²SCAN", "program": "dft", "known_error": "On metals of V to Ni other than oxides and halides in our tests, it told rightly whether a magnet has a net moment or is an antiferromagnet in 82 of 96, made strong magnets' net moments 14% too large on average, and gave moments to 13 of 22 that have no magnetic order. Its competing phases and elements may have used any of our builds. Put on one zero, their energies agreed within 0.13 meV per atom in nine of ten, but about one magnetic run in fifty ended in another state."}, "notes": ["The moments are spins alone, and a site's is that within a sphere whose radius is about 0.4 of its atom's shortest bond.", "A label such as Mn1 counts that element's sites, in the structure's order.", "Plain r²SCAN's moments in the antiferromagnetic metals that we tested were about right where the measured ones are large, but 1 to 2 μB too high where those are about 2 μB or less. Plain r²SCAN also gives moments, small or large, to many metals that have no magnetic order."], "caution": "Some of these results are doubtful; see the notes after them.", "values": {"magnetic_order": "antiferromagnetic", "kind_of_order_is_decided_in_this_method": true, "net_moment_μB_per_formula_unit": 0.0, "site_moments_μB": {"Mn1": [2.23, -2.23], "Mn2": [1.83, -1.83], "Mn3": [2.59, -2.59]}, "list_of_orders": [{"order": "the ground state's order (spins opposed in all of the Mn1–Mn2 pairs at 2.57 Å, all of the Mn2–Mn3 pairs at 2.69 Å, all of the Mn1–Mn2 pairs at 3.22 Å, all of the Mn1–Mn3 pairs at 3.65 Å, all of the Mn3–Mn3 pairs at 3.73 Å and none of the Mn1–Mn2 pairs at 4.40 Å)", "energy_meV_per_magnetic_atom": -72}, {"order": "spins opposed in all of the Mn1–Mn2 pairs at 2.57 Å, none of the Mn2–Mn3 pairs at 2.69 Å, all of the Mn1–Mn2 pairs at 3.22 Å, all of the Mn1–Mn3 pairs at 3.65 Å, none of the Mn3–Mn3 pairs at 3.73 Å and all of the Mn1–Mn2 pairs at 4.40 Å", "energy_meV_per_magnetic_atom": -63}, {"order": "spins opposed in all of the Mn1–Mn2 pairs at 2.57 Å, all of the Mn2–Mn3 pairs at 2.69 Å, none of the Mn1–Mn2 pairs at 3.22 Å, half of the Mn1–Mn3 pairs at 3.65 Å, half of the Mn3–Mn3 pairs at 3.73 Å and half of the Mn1–Mn2 pairs at 4.40 Å", "energy_meV_per_magnetic_atom": -49}, {"order": "parallel spins", "energy_meV_per_magnetic_atom": 0}]}, "structure": {"cell": {"a": 9.836, "b": 5.701, "c": 4.769}, "sites": [["Mn", "4a", 0, 0, 0], ["Mn", "4c", 0.0929, 0.25, 0.4203], ["Mn", "4c", 0.2629, 0.25, 0.9928], ["N", "4c", 0.0884, 0.25, 0.7992], ["N", "4c", 0.4292, 0.25, 0.243], ["N", "8d", 0.1675, 0.0066, 0.2381]], "relaxed_in": "r²SCAN", "starting_structure": "a calculated one from the Materials Project"}, "ground_state": {"method": "r²SCAN", "program": "dft", "energy_above_hull_meV_per_atom": 185}, "notes_on_the_results": {"notes": ["By their coarse meshes of k-points, the list's energies can be several meV off.", "Spins are opposed in all of the Mn1–Mn2 pairs at 2.62 Å and in all of the Mn2–Mn3 pairs at 2.64 Å.", "This is the lowest state found from 73 collinear starts. The list's distances and energies, per Mn, are from rougher runs with fewer k-points, on the structure relaxed from parallel spins. With the two compared states relaxed and with the full k-points, this state lies 94 meV per Mn below parallel spins. The list leaves out further states, from −42 up."]}}